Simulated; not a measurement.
{"formula": "YIn2GeTe4", "space_group": "P2/m", "property": "electric field gradients and quadrupole couplings", "method": {"name": "r²SCAN+rVV10", "program": "dft", "known_error": "In our tests on 74 crystals, 83 quadrupole couplings of various elements lay typically 10% from the measured ones, and within 25% four times in five, though small ones can be far off."}, "notes": ["The gradients are for atoms at rest. Vzz is the tensor's principal value of largest size. A coupling is the size of eQVzz/h, for the isotope's tabulated quadrupole moment Q (Stone, IAEA, INDC(NDS)-0833, 2021). A site's number counts its element's sites in the structure's order.", "Spin–orbit coupling is left out, which can move the gradients at and beside In and Te. In our tests it moved some heavy elements' by next to nothing, and Bi's in Bi₂Se₃ by over half."], "caution": "Some of these results are doubtful; see the notes after them.", "structure": {"cell": {"a": 7.605, "b": 4.313, "c": 7.821, "beta": 108.66}, "sites": [["Y", "1a", 0, 0, 0], ["In", "1f", 0, 0.5, 0.5], ["In", "1g", 0.5, 0, 0.5], ["Ge", "1e", 0.5, 0.5, 0], ["Te", "2m", 0.2564, 0, 0.7669], ["Te", "2n", 0.2475, 0.5, 0.2333]], "relaxed_in": "r²SCAN+rVV10", "starting_structure": "a calculated one from the Alexandria database"}, "values": {"sites": {"Y": {"Vzz_1e21_V_per_m2": -0.69, "asymmetry": 0.22}, "In1": {"Vzz_1e21_V_per_m2": 2.22, "asymmetry": 0.77, "Vzz_axis": "towards a neighbouring Te", "isotope": "115In", "quadrupole_coupling_size_MHz": 41.5, "highest_NQR_line_MHz": 6.57}, "In2": {"Vzz_1e21_V_per_m2": -1.12, "asymmetry": 0.83, "Vzz_axis": "at 67° to its shortest bond (to Te)", "isotope": "115In", "quadrupole_coupling_size_MHz": 21.0, "highest_NQR_line_MHz": 3.29}, "Ge": {"Vzz_1e21_V_per_m2": 2.78, "asymmetry": 0.47, "isotope": "73Ge", "quadrupole_coupling_size_MHz": 13.2, "highest_NQR_line_MHz": 2.15}, "Te1": {"Vzz_1e21_V_per_m2": -17.3, "asymmetry": 0.51}, "Te2": {"Vzz_1e21_V_per_m2": 13.8, "asymmetry": 0.79}}}, "ground_state": {"method": "r²SCAN+rVV10", "program": "dft", "energy_above_hull_meV_per_atom": 135, "magnetic_order": "none"}, "notes_on_the_results": {"notes": ["By Löwdin's projections, In1's p orbital along the axis of Vzz holds 0.46 electrons, and the two across it 0.48 each on average; In2's p orbital along the axis of Vzz holds 0.46 electrons, and the two across it 0.43 each on average. These counts move charge from anions to cations, so they compare only between sites with like neighbours, and to about 0.03 electron. In our tests an imbalance of under 0.2 electron followed the gradient poorly.", "At Y, Ge, Te1 and Te2, a coarser mesh of k-points may change the gradient by up to a quarter, or by 0.04 × 10²¹ V/m² where it is small.", "Where the asymmetry is near 1, Vzz's sign and axis say little."]}, "run_times": {"this_property": ["r²SCAN+rVV10 single point with electric field gradients, 2 runs (8 atoms): 15 s (784 k-points) and 29 s (1,620 k-points) on 16 vCPUs (AMD EPYC).", "r²SCAN+rVV10 single point (8 atoms, 384 k-points): 13 s on 16 vCPUs (AMD EPYC).", "Together these used 15 vCPU-minutes."]}}